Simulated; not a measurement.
{"formula": "CaNi2P4", "space_group": "Fddd", "property": "Bader charges", "method": {"name": "r²SCAN, with Bader's analysis of the density", "program": "our DFT code", "known_error": "In our tests on over 100 crystals, our DFT code's and VASP's mean charges of an element differed by 0.01 e in the median, and by about 0.3 e at most, in perchlorates, where our DFT code's match a calculation with all the electrons."}, "notes": ["A Bader charge is not an oxidation state: in a salt it's usually smaller, and in an alloy it also counts how the atoms share the space.", "Our own script averages the atoms' charges, and gives any maximum of the density on a bond between two like atoms of a non-metal or metalloid to those atoms.", "Electrons between the atoms, as in an electride, count as an atom's unless the density has a maximum there."], "structure": {"origin_choice": 2, "cell": {"a": 5.13, "b": 9.254, "c": 19.026}, "sites": [["Ca", "8a", 0.125, 0.125, 0.125], ["Ni", "16g", 0.125, 0.125, 0.5043], ["P", "32h", 0.064, 0.3172, 0.5693]], "relaxed_in": "r²SCAN", "starting_structure": "a calculated one, made by putting other elements into a structure from the Materials Project or the Crystallography Open Database and relaxing it with the learned potential PET-OMat"}, "values": {"mean_charges_e": {"Ca": 1.47, "Ni": 0.04, "P": -0.39}, "mean_basin_volumes_Å3": {"Ca": 13.9, "Ni": 13.2, "P": 18.2}}, "ground_state": {"method": "r²SCAN", "program": "our DFT code", "energy_above_hull_meV_per_atom": 29, "magnetic_order": "none"}, "run_times": {"this_property": ["Our DFT code, r²SCAN single point with Bader charges (14 atoms, 384 k-points): 17 s on 16 vCPUs (AMD EPYC)."]}}